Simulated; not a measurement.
{"formula": "RbDyO2", "space_group": "R-3m", "property": "refractive index and optical absorption", "method": {"name": "r²SCAN by independent particles, moved to HSE06's gap, without excitons, local fields, phonons or spin–orbit coupling", "program": "our DFT code"}, "notes": ["The 4f electrons of Dy are held in the core, so every transition from or to them is missing, and the real crystal can absorb light below these onsets.", "Coordinates of k are in the reciprocal axes of the conventional cell.", "The remaining notes are on the crystal's structure and ground state.", "Dy is calculated as trivalent, with its 4f electrons held in the core, so their moment and levels are left out. Its PAW file is pslibrary's, regenerated with an added f projector that was set by agreement with VASP.", "The gap in r²SCAN is usually too narrow, but the 4f levels that are left out, above all Pr's and Tb's, can really lie inside a wide gap, and make the real one narrower still."], "values": {"refractive_index_at_long_wavelengths": 1.83, "electronic_permittivity": 3.35, "refractive_index_at_589_nm": 1.86, "refractive_index_at_589_nm_by_polarisation": {"across c": 1.88, "along c": 1.81}, "birefringence_at_long_wavelengths": 0.062, "birefringence_at_589_nm": 0.066, "abbe_number": 42, "onset_of_direct_absorption_at_1_per_μm_eV": 5.27, "onset_above_band_gap_eV": 0.2, "onset_of_direct_absorption_at_10_per_μm_eV": 5.58, "direct_absorption_at_589_nm_per_μm": 0, "efficiency_of_an_ideal_solar_cell_0.5_μm_thick_by_direct_absorption_percent": 0.0}, "structure": {"cell": {"a": 3.478, "c": 19.527}, "sites": [["Rb", "3a", 0, 0, 0], ["Dy", "3b", 0, 0, 0.5], ["O", "6c", 0, 0, 0.2253]], "relaxed_in": "r²SCAN", "starting_structure": "a measured one from the Crystallography Open Database"}, "ground_state": {"method": "r²SCAN", "program": "our DFT code", "energy_above_hull_meV_per_atom": 0, "magnetic_order_without_4f_moments": "none"}, "notes_on_the_results": {"notes": ["Every transition is moved up by 1.01 eV, which makes the least direct gap 5.26 eV, as in HSE06. The band gap in HSE06 is 5.08 eV, and without phonons nothing is absorbed between the two.", "The transition across r²SCAN's least direct gap, at the zone-boundary point k = (0, 0.5, 1), is weak: its Kane energy 2|p|²/m is 0.87 eV, as a mean over polarisations (0.48 across c and 1.7 along c). The first transition at that point whose mean Kane energy is 1 eV or more lies 2.79 eV higher.", "The polarisations' onsets lie close together: their spread, from where one reaches 1 per μm to where all do, is 0.04 eV.", "Up to 12 eV, the mean ε₂, smoothed, has peaks of 2.6 at 7.3 eV, 3.1 at 8.0 eV and 4.8 at 9.7 eV.", "The onsets share the error of HSE06's gap. In our tests on crystals other than halides to which it gave 4 to 6 eV, HSE06 missed 14 measured band gaps by 0.4 eV on average, nearly always too narrow, and 28 edges of absorption by as much, either way."], "on_the_method": {"known_error": "We have no test with 4f electrons held in the core, and in our tests on 54 other crystals with direct gaps over 1.2 eV, it missed the refractive index measured below the gap by 3% on average."}}, "run_times": {"this_property": ["Our DFT code, HSE06 single point with band energies (4 atoms, 81 k-points, bands at 4 k-points): 18 s on 16 vCPUs (AMD EPYC).", "Our DFT code, r²SCAN single point with independent-particle optics, 2 runs (4 atoms, 256 k-points): 4 s (1 k-point for the optics, 14 empty bands) and 31 s (20 empty bands) on 4 vCPUs.", "Together these used 7.1 vCPU-minutes."]}}